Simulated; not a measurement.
{"material": "P2₁/m TaS₃(10-1) on I4₁/amd YSi₂(103)", "family": "joints between two conductors", "design": {"substrate": "YSi2", "film": "TaS3", "fit": 1}, "method": "One abrupt interface between two stoichiometric slabs in vacuum, at 0 K, with the film strained to the substrate. Indices are on the axes of each space group's standard setting. Each crystal was relaxed beforehand in r²SCAN+rVV10 in VASP. The learned potential PET-MAD ranked its faces and endings, and with D3 chose the arrangement, and but for magnetic metals and some other magnets set the film's thinning and inner displacements and each slab's far face, which DFT holds as they are. r²SCAN+rVV10 in our DFT code (PAW, 480 eV, dipole correction) relaxed up to 6 Å on each side of the interface, and the same atoms of each slab alone, for up to three pairs of endings. The values are those of the pair with the highest work of separation less the cost of its two cuts, which is the potential's less what the bare slabs gain in DFT.", "check_against_measurements": {"summary": "The works were compared with published values for 30 pairs. The 6 pairs of solid elements, whose values rest on estimated surface energies, were 0.27 J/m² off (root mean square), but the 24 of a metal on a carbide, nitride or boride, mostly measured as liquid drops and then raised by 28% (the median by which the solid metals' calculated surface energies exceed their liquids' measured surface tensions), were 1.3 J/m² too high on average, and their differences hardly beat predicting none (1.15 against 1.26 J/m²). The work functions of 41 faces, nearly all of elements, were 0.31 eV off, and 0.11 eV too low on average. Works between other compounds, and the distance, are unchecked. About a fifth of the library was added after this comparison: most of its magnets, ordered alloys and semimetals, every crystal of over 24 atoms, and those with Pr, Nd or a noble gas.", "properties": {"work of separation": {"bar": "missed, with an error in a change of 1.18 J/m², against a bar of 0.45 and 1.44 for predicting no change", "least_change_taken_as_resolved": "1.45 J/m²"}, "contact potential": {"bar": "missed, with an error in a change of 0.41 eV, against a bar of 0.30 and 0.82 for predicting no change", "least_change_taken_as_resolved": "0.45 eV"}}}, "warnings": ["Nothing tests whether the two crystals would react, or whether this interface could be grown. Other faces, endings or oxygen contents can give very different values."], "caution": "Some of these results are doubtful; see the notes after them.", "substrate": {"formula": "YSi2", "space_group": "I4_1/amd", "lattice_lengths_A": [3.953, 3.953, 14.593], "face": "(103)", "cells_in_the_ending": 1, "outer_planes_before_relaxing": "Si, YSi at 0.8 Å, YSi at 1.6 Å, Si at 2.3 Å", "bare_work_function_eV": 4.31}, "film": {"formula": "TaS3", "space_group": "P2_1/m", "lattice_lengths_A": [9.538, 3.348, 14.719], "face": "(10-1)", "cells_in_the_ending": 1, "outer_planes_before_relaxing": "S, S₃ at 0.7 Å, S at 1.0 Å, S at 1.4 Å", "note": "The lattice lengths are the unstrained crystal's, and the bare levels the strained film's.", "bare_work_function_eV": 4.92}, "fit": "3 cells of TaS₃(10-1) on 4 of YSi₂(103), with [010] along [3-1-1], in 148.7 Å² and 240 atoms; the film is strained by +3.5% and −4.3% in the plane and +0.9% along its normal", "values": {"work_of_separation_J_per_m2": 0.57, "shortest_distance_across_A": 2.22, "contact_potential_eV": 0.62}, "standard_errors": {}, "definitions": {"work_of_separation_J_per_m2": "The energy to part the interface into two relaxed slabs, with the film still strained.", "shortest_distance_across_A": "The shortest distance between an atom of the substrate and one of the film.", "contact_potential_eV": "The film's work function less the substrate's, on the bare faces that join."}, "search": ["the learned potential PET-MAD, with D3's dispersion, relaxed 32 placings, and has a work of separation of 0.62 J/m² for this one", "YSi₂ ends, before relaxing and in one cell of its face, in Si, YSi at 0.8 Å, YSi at 1.6 Å, Si at 2.3 Å", "TaS₃ ends, before relaxing and in one cell of its face, in S, S₃ at 0.7 Å, S at 1.0 Å, S at 1.4 Å"], "other_endings": [], "bonding": "shortest distance across 2.22 Å (S–Si, the film's atom first); contacts within 1.17 times their covalent radii and 0.7 Å of both atoms' shortest: S–Si 2.7 per nm² at 2.22–2.51 Å, S–Y 3.4 per nm² at 2.75–3.28 Å", "structure": {"cell_A": [[1.976, 9.402, 0.0], [-15.811, 0.0, 0.0], [0.0, 0.0, 43.2]], "symbols": "Si Si Y Y Si Si Si Si Y Y Si Si Si Si Y Y Si Si Si Si Y Y Si Si Si Si Y Y Si Si Si Si Y Y Si Si Si Si Y Y Si Si Si Si Y Y Si Si Si Si Y Y Si Si Si Si Y Y Si Si Si Si Y Y Si Si Si Si Y Y Si Si Si Si Y Y Si Si Si Si Y Y Si Si Si Si Y Y Si Si Si Si Y Y Si Si S S S S S S Ta Ta Ta S S S S S S Ta Ta Ta S S S S S S S S S S S S Ta Ta Ta S S S S S S Ta Ta Ta S S S S S S S S S S S S Ta Ta Ta S S S S S S Ta Ta Ta S S S S S S S S S S S S Ta Ta Ta S S S S S S Ta Ta Ta S S S S S S S S S S S S Ta Ta Ta S S S S S S Ta Ta Ta S S S S S S S S S S S S Ta Ta Ta S S S S S S Ta Ta Ta S S S S S S", "substrate_atoms": 96, "positions_from_the_learned_potential_A": [[-11.86, 4.58, 6.88], [-11.86, 8.68, 7.44], [-9.89, 2.51, 7.72], [-9.89, 6.44, 8.34], [-11.86, 0.24, 8.28], [-11.86, 4.23, 9.14], [-11.86, 1.96, 9.9], [-11.86, 5.99, 10.67], [-11.86, 9.13, 10.65], [-9.88, 3.79, 11.45], [-9.88, 6.95, 11.41], [-11.86, 1.56, 12.17], [-9.88, 8.75, 12.92], [-11.85, 3.34, 13.69], [-11.86, 6.53, 13.65], [-9.87, 1.15, 14.42], [-9.87, 4.33, 14.42], [-9.9, 8.34, 15.19], [-9.89, 6.1, 15.94], [-11.89, 0.61, 16.85], [-11.86, 3.87, 16.74], [-11.9, 7.74, 17.48], [-9.88, 1.62, 17.56], [-9.85, 5.7, 18.18], [-7.91, 4.58, 6.88], [-7.91, 8.68, 7.44], [-5.93, 2.51, 7.72], [-5.94, 6.44, 8.34], [-7.9, 0.24, 8.28], [-7.91, 4.23, 9.14], [-7.91, 1.96, 9.9], [-7.91, 5.99, 10.67], [-7.91, 9.13, 10.65], [-5.93, 3.79, 11.45], [-5.93, 6.95, 11.41], [-7.91, 1.56, 12.17], [-5.93, 8.75, 12.92], [-7.89, 3.37, 13.69], [-7.89, 6.54, 13.69], [-5.93, 1.16, 14.4], [-5.94, 4.4, 14.48], [-5.9, 8.22, 15.26], [-5.85, 5.99, 16.24], [-7.88, 0.7, 16.66], [-7.96, 3.85, 16.74], [-7.89, 7.82, 17.53], [-5.9, 1.7, 17.57], [-4.49, 5.37, 18.7], [-3.96, 4.58, 6.88], [-3.95, 8.68, 7.44], [-1.98, 2.51, 7.72], [-1.98, 6.44, 8.34], [-3.95, 0.24, 8.28], [-3.96, 4.23, 9.14], [-3.96, 1.96, 9.9], [-3.96, 5.99, 10.67], [-3.96, 9.13, 10.65], [-1.98, 3.79, 11.45], [-1.98, 6.95, 11.41], [-3.95, 1.56, 12.17], [-1.98, 8.75, 12.92], [-3.99, 3.39, 13.64], [-3.97, 6.54, 13.69], [-1.98, 1.17, 14.38], [-1.97, 4.33, 14.4], [-1.97, 8.38, 15.23], [-1.97, 6.12, 15.93], [-3.83, 0.74, 16.85], [-3.87, 3.72, 16.57], [-3.82, 8.08, 17.61], [-1.94, 1.76, 17.9], [-2.08, 5.64, 18.23], [-0.01, 4.58, 6.88], [-0.0, 8.68, 7.44], [-13.84, 2.51, 7.72], [-13.84, 6.44, 8.34], [0.0, 0.24, 8.28], [-0.0, 4.23, 9.14], [-0.01, 1.96, 9.9], [-0.0, 5.99, 10.67], [-0.0, 9.13, 10.65], [-13.84, 3.79, 11.45], [-13.84, 6.95, 11.41], [0.0, 1.56, 12.17], [-13.83, 8.75, 12.92], [0.01, 3.37, 13.66], [-0.01, 6.55, 13.68], [-13.86, 1.17, 14.44], [-13.83, 4.33, 14.39], [-13.87, 8.38, 15.23], [-13.83, 6.12, 15.89], [-0.05, 0.66, 16.93], [-0.02, 3.87, 16.67], [-0.04, 7.74, 17.53], [-13.84, 1.72, 17.51], [-13.91, 5.59, 18.11], [-2.92, 5.13, 36.32], [-9.38, 1.57, 35.68], [-12.31, 2.17, 35.58], [-5.86, 4.11, 35.48], [-14.33, 2.6, 35.29], [-1.39, 4.81, 34.97], [-3.53, 3.62, 34.42], [-7.1, 6.0, 34.43], [-12.79, 3.91, 33.83], [-10.33, 3.4, 33.23], [-4.43, 5.45, 33.07], [0.72, 4.39, 32.72], [-7.5, 4.45, 32.52], [-2.31, 3.38, 32.16], [-12.92, 2.3, 31.99], [-10.45, 1.79, 31.38], [0.33, 2.83, 30.82], [-3.22, 5.21, 30.81], [-5.37, 4.02, 30.28], [-8.93, 3.1, 29.91], [-0.89, 4.73, 29.74], [-10.95, 3.53, 29.65], [-13.85, 4.12, 29.57], [-3.84, 3.71, 28.92], [-6.23, 5.81, 27.27], [-12.68, 2.26, 26.62], [0.22, 2.87, 26.54], [-9.83, 1.66, 26.45], [-1.81, 3.28, 26.28], [-4.7, 5.5, 25.91], [-6.84, 4.31, 25.38], [-11.05, 3.56, 25.37], [-0.28, 4.6, 24.81], [-13.61, 4.1, 24.2], [-7.73, 6.14, 23.99], [-2.52, 5.05, 23.6], [-11.43, 2.01, 23.47], [-5.67, 4.1, 23.15], [-0.37, 2.98, 22.92], [-13.7, 2.48, 22.36], [-2.74, 3.4, 21.72], [-6.51, 5.93, 21.68], [-9.28, 1.55, 21.3], [-12.17, 3.78, 20.86], [-4.09, 5.31, 20.9], [-14.18, 4.22, 20.61], [-1.21, 4.79, 20.36], [-7.09, 4.27, 19.86], [-3.58, 2.0, 36.32], [-8.06, 7.84, 35.68], [-10.99, 8.44, 35.58], [-6.52, 0.97, 35.48], [-13.01, 8.86, 35.29], [-2.05, 1.68, 34.97], [-4.19, 0.49, 34.42], [-7.76, 2.87, 34.43], [-13.45, 0.77, 33.83], [-10.99, 0.26, 33.23], [-5.09, 2.32, 33.07], [0.06, 1.25, 32.72], [-8.16, 1.31, 32.52], [-2.97, 0.24, 32.16], [-11.6, 8.57, 31.99], [-9.14, 8.06, 31.38], [1.64, 9.1, 30.82], [-3.88, 2.07, 30.81], [-6.03, 0.88, 30.28], [-7.61, 9.37, 29.91], [-1.55, 1.59, 29.74], [-11.61, 0.4, 29.65], [-14.51, 0.98, 29.57], [-4.5, 0.57, 28.92], [-6.88, 2.67, 27.27], [-11.36, 8.53, 26.62], [1.54, 9.14, 26.54], [-8.51, 7.93, 26.45], [-2.46, 0.15, 26.28], [-5.36, 2.37, 25.91], [-7.5, 1.18, 25.38], [-11.71, 0.42, 25.37], [-0.94, 1.47, 24.81], [-14.27, 0.97, 24.21], [-8.41, 3.01, 24.02], [-3.18, 1.9, 23.61], [-10.13, 8.27, 23.5], [-6.3, 0.89, 23.17], [0.95, 9.26, 22.92], [-12.39, 8.76, 22.39], [-3.4, 0.35, 21.67], [-7.14, 2.72, 21.81], [-7.9, 7.85, 21.15], [-12.76, 0.63, 20.96], [-4.7, 2.23, 20.76], [-14.76, 1.07, 20.59], [-1.77, 1.63, 20.31], [-7.76, 1.16, 19.93], [-2.26, 8.27, 36.32], [-8.72, 4.7, 35.68], [-11.65, 5.3, 35.58], [-5.2, 7.24, 35.48], [-13.67, 5.73, 35.29], [-0.73, 7.95, 34.97], [-2.87, 6.76, 34.42], [-6.44, 9.14, 34.43], [-12.13, 7.04, 33.83], [-9.67, 6.53, 33.23], [-3.77, 8.59, 33.07], [1.38, 7.52, 32.72], [-6.84, 7.58, 32.52], [-1.65, 6.51, 32.16], [-12.26, 5.43, 31.99], [-9.8, 4.92, 31.38], [0.99, 5.97, 30.82], [-2.57, 8.34, 30.81], [-4.71, 7.15, 30.28], [-8.27, 6.23, 29.91], [-0.24, 7.86, 29.74], [-10.29, 6.66, 29.65], [-13.19, 7.25, 29.57], [-3.18, 6.84, 28.92], [-5.57, 8.94, 27.27], [-12.02, 5.4, 26.62], [0.88, 6.0, 26.54], [-9.17, 4.79, 26.45], [-1.15, 6.42, 26.28], [-4.04, 8.64, 25.91], [-6.18, 7.45, 25.38], [-10.39, 6.69, 25.37], [0.38, 7.73, 24.81], [-12.96, 7.22, 24.21], [-7.08, 9.26, 24.01], [-1.85, 8.21, 23.58], [-10.78, 5.13, 23.46], [-4.95, 7.16, 23.13], [0.28, 6.12, 22.92], [-13.06, 5.61, 22.34], [-2.09, 6.63, 21.73], [-5.85, 8.95, 21.78], [-8.63, 4.68, 21.22], [-11.47, 6.95, 20.94], [-3.39, 8.5, 20.67], [-13.5, 7.38, 20.61], [-0.47, 7.91, 20.32], [-5.8, 7.08, 19.23]], "relaxed_positions_A": [[-11.86, 4.58, 6.88], [-11.86, 8.68, 7.44], [-9.89, 2.51, 7.72], [-9.89, 6.44, 8.34], [-11.86, 0.24, 8.28], [-11.86, 4.23, 9.14], [-11.86, 1.96, 9.9], [-11.86, 5.99, 10.67], [-11.86, 9.13, 10.65], [-9.88, 3.79, 11.45], [-9.88, 6.95, 11.41], [-11.86, 1.56, 12.17], [-9.88, 8.75, 12.92], [-11.84, 3.36, 13.71], [-11.86, 6.54, 13.64], [-9.86, 1.15, 14.4], [-9.86, 4.34, 14.45], [-9.9, 8.4, 15.22], [-9.86, 6.15, 15.94], [-11.87, 0.64, 16.92], [-11.86, 3.9, 16.73], [-11.9, 7.77, 17.43], [-9.86, 1.66, 17.59], [-9.88, 5.74, 18.17], [-7.91, 4.58, 6.88], [-7.91, 8.68, 7.44], [-5.93, 2.51, 7.72], [-5.94, 6.44, 8.34], [-7.9, 0.24, 8.28], [-7.91, 4.23, 9.14], [-7.91, 1.96, 9.9], [-7.91, 5.99, 10.67], [-7.91, 9.13, 10.65], [-5.93, 3.79, 11.45], [-5.93, 6.95, 11.41], [-7.91, 1.56, 12.17], [-5.93, 8.75, 12.92], [-7.87, 3.39, 13.71], [-7.89, 6.56, 13.67], [-5.93, 1.16, 14.4], [-5.92, 4.41, 14.49], [-5.91, 8.27, 15.25], [-5.87, 6.06, 16.23], [-7.9, 0.69, 16.69], [-7.95, 3.88, 16.72], [-7.87, 7.85, 17.58], [-5.95, 1.71, 17.56], [-4.43, 5.37, 18.74], [-3.96, 4.58, 6.88], [-3.95, 8.68, 7.44], [-1.98, 2.51, 7.72], [-1.98, 6.44, 8.34], [-3.95, 0.24, 8.28], [-3.96, 4.23, 9.14], [-3.96, 1.96, 9.9], [-3.96, 5.99, 10.67], [-3.96, 9.13, 10.65], [-1.98, 3.79, 11.45], [-1.98, 6.95, 11.41], [-3.95, 1.56, 12.17], [-1.98, 8.75, 12.92], [-3.97, 3.39, 13.68], [-3.97, 6.55, 13.67], [-1.97, 1.17, 14.4], [-1.97, 4.36, 14.44], [-1.97, 8.43, 15.23], [-2.01, 6.17, 15.95], [-3.87, 0.74, 16.89], [-3.88, 3.75, 16.57], [-3.85, 8.07, 17.58], [-1.97, 1.73, 17.93], [-2.04, 5.68, 18.27], [-0.01, 4.58, 6.88], [-0.0, 8.68, 7.44], [-13.84, 2.51, 7.72], [-13.84, 6.44, 8.34], [0.0, 0.24, 8.28], [-0.0, 4.23, 9.14], [-0.01, 1.96, 9.9], [-0.0, 5.99, 10.67], [-0.0, 9.13, 10.65], [-13.84, 3.79, 11.45], [-13.84, 6.95, 11.41], [0.0, 1.56, 12.17], [-13.83, 8.75, 12.92], [0.0, 3.38, 13.69], [-0.03, 6.55, 13.68], [-13.84, 1.18, 14.41], [-13.83, 4.35, 14.42], [-13.86, 8.43, 15.24], [-13.85, 6.16, 15.88], [-0.05, 0.68, 16.97], [-0.02, 3.89, 16.69], [-0.05, 7.81, 17.52], [-13.84, 1.73, 17.55], [-13.89, 5.66, 18.09], [-2.88, 5.14, 36.34], [-9.33, 1.58, 35.71], [-12.26, 2.18, 35.6], [-5.82, 4.12, 35.5], [-14.29, 2.6, 35.31], [-1.34, 4.82, 34.99], [-3.48, 3.63, 34.44], [-7.05, 6.01, 34.46], [-12.74, 3.92, 33.85], [-10.29, 3.41, 33.25], [-4.39, 5.46, 33.09], [0.77, 4.39, 32.74], [-7.45, 4.45, 32.54], [-2.26, 3.39, 32.19], [-12.87, 2.31, 32.01], [-10.41, 1.8, 31.4], [0.37, 2.84, 30.84], [-3.18, 5.21, 30.83], [-5.33, 4.02, 30.31], [-8.88, 3.11, 29.93], [-0.85, 4.73, 29.76], [-10.9, 3.54, 29.67], [-13.81, 4.13, 29.59], [-3.8, 3.72, 28.94], [-6.18, 5.82, 27.29], [-12.63, 2.27, 26.65], [0.26, 2.87, 26.56], [-9.78, 1.67, 26.47], [-1.76, 3.29, 26.3], [-4.65, 5.51, 25.93], [-6.8, 4.32, 25.41], [-11.0, 3.57, 25.39], [-0.23, 4.61, 24.83], [-13.57, 4.1, 24.22], [-7.7, 6.16, 24.0], [-2.51, 5.07, 23.71], [-11.39, 2.01, 23.49], [-5.61, 4.09, 23.15], [-0.37, 2.99, 22.94], [-13.67, 2.46, 22.38], [-2.84, 3.43, 21.86], [-6.51, 5.97, 21.67], [-9.28, 1.56, 21.33], [-12.14, 3.8, 20.89], [-4.12, 5.34, 20.93], [-14.15, 4.22, 20.66], [-1.28, 4.83, 20.46], [-7.11, 4.3, 19.86], [-3.53, 2.01, 36.34], [-8.01, 7.84, 35.71], [-10.94, 8.44, 35.6], [-6.47, 0.98, 35.5], [-12.97, 8.87, 35.31], [-2.0, 1.69, 34.99], [-4.14, 0.5, 34.44], [-7.71, 2.88, 34.46], [-13.4, 0.78, 33.85], [-10.94, 0.27, 33.25], [-5.05, 2.33, 33.09], [0.11, 1.26, 32.74], [-8.11, 1.32, 32.54], [-2.92, 0.25, 32.19], [-11.56, 8.58, 32.01], [-9.09, 8.06, 31.4], [1.69, 9.11, 30.84], [-3.84, 2.08, 30.83], [-5.98, 0.89, 30.31], [-7.57, 9.37, 29.93], [-1.51, 1.6, 29.76], [-11.56, 0.4, 29.67], [-14.47, 0.99, 29.59], [-4.46, 0.58, 28.94], [-6.84, 2.68, 27.29], [-11.31, 8.54, 26.65], [1.58, 9.14, 26.56], [-8.47, 7.94, 26.47], [-2.42, 0.15, 26.3], [-5.31, 2.38, 25.93], [-7.46, 1.19, 25.41], [-11.66, 0.43, 25.39], [-0.89, 1.47, 24.83], [-14.23, 0.98, 24.26], [-8.38, 3.02, 24.04], [-3.19, 1.91, 23.72], [-10.08, 8.28, 23.51], [-6.24, 0.9, 23.15], [0.96, 9.27, 22.95], [-12.35, 8.77, 22.41], [-3.49, 0.38, 21.76], [-7.13, 2.74, 21.81], [-7.93, 7.88, 21.07], [-12.75, 0.64, 20.95], [-4.74, 2.26, 20.73], [-14.75, 1.07, 20.63], [-1.85, 1.67, 20.44], [-7.76, 1.19, 19.94], [-2.22, 8.27, 36.34], [-8.67, 4.71, 35.71], [-11.6, 5.31, 35.6], [-5.16, 7.25, 35.5], [-13.63, 5.74, 35.31], [-0.68, 7.95, 34.99], [-2.82, 6.77, 34.44], [-6.39, 9.14, 34.46], [-12.08, 7.05, 33.85], [-9.63, 6.54, 33.25], [-3.73, 8.59, 33.09], [1.43, 7.53, 32.74], [-6.79, 7.59, 32.54], [-1.61, 6.52, 32.19], [-12.22, 5.44, 32.01], [-9.75, 4.93, 31.4], [1.03, 5.97, 30.84], [-2.52, 8.35, 30.83], [-4.67, 7.16, 30.31], [-8.23, 6.24, 29.93], [-0.19, 7.87, 29.76], [-10.25, 6.67, 29.67], [-13.15, 7.26, 29.59], [-3.14, 6.85, 28.94], [-5.52, 8.95, 27.29], [-11.97, 5.4, 26.65], [0.92, 6.01, 26.56], [-9.12, 4.8, 26.47], [-1.1, 6.42, 26.3], [-3.99, 8.65, 25.93], [-6.14, 7.45, 25.41], [-10.34, 6.7, 25.39], [0.43, 7.74, 24.83], [-12.92, 7.23, 24.24], [-7.05, 9.27, 24.02], [-1.84, 8.22, 23.68], [-10.73, 5.15, 23.47], [-4.91, 7.18, 23.13], [0.3, 6.14, 22.94], [-13.02, 5.65, 22.37], [-2.16, 6.69, 21.83], [-5.88, 8.95, 21.76], [-8.63, 4.7, 21.24], [-11.44, 6.96, 20.94], [-3.44, 8.52, 20.68], [-13.47, 7.4, 20.65], [-0.54, 7.94, 20.4], [-5.78, 7.06, 19.26]], "largest_force_eV_per_A": 0.046}, "notes_on_the_results": {"known_limit": "The crystals have begun to react or mix, which the values include, where atoms have lost at least half of their shortest bonds to their own crystal and are bonded to the other: 1 S of TaS₃ (from S to Si).", "warnings": ["The joined cell has rearranged, moving an atom of Si in YSi₂ by 1.7 Å, and another search could end elsewhere."]}, "run_times": ["structure search with the learned potential PET-MAD and D3 (240 atoms): 489 s on 16 vCPUs (AMD EPYC).", "r²SCAN+rVV10 relaxation of a slab in our DFT code, 3 runs (96 to 240 atoms): 120 to 718 s each on 16 vCPUs (AMD EPYC, Intel Xeon).", "r²SCAN+rVV10 single point of a slab in our DFT code (240 atoms): 177 s on 60 vCPUs (AMD EPYC).", "r²SCAN+rVV10 single point of a slab in our DFT code, 2 runs (96 to 144 atoms): 47 to 141 s each on 16 vCPUs (AMD EPYC, Intel Xeon)."]}